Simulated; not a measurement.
{"series": "Crystals in Pm-3m with 1 C, 3 Y and 1 X in the primitive cell: Hall coefficients", "what_changes": "the element X, and at times its site or the structure's type", "about": "These values are gathered from the members' own records, and the series may have further members that aren't given here. A pair of members is compared in the methods that have both. The methods disagree on it if two put it in opposite orders, each by more than any stated margin, and it's otherwise too close to tell if one is within that margin. Signs are counted likewise. A percentage is null where the mean size is within the margin. Agreement between methods doesn't show that they're right.", "quantities": [{"quantity": "the mean weak-field Hall coefficient at 295 K, for equal mean free paths, in 1e-10 m³/C", "methods_and_checks": ["Plane-wave PAW DFT, on perfect crystals at zero pressure, some of which may really be disordered, or stable only at another pressure or temperature. The main method is r²SCAN. Every method takes the main one's 0 K lattice. The transport is semiclassical, and the scattering isn't calculated: all states are assumed to have equal paths. The mean is a third of the Hall tensor's trace, and is negative for electrons. Our Hall coefficients missed their lab check, which was fixed beforehand for equal paths. In 15 nonmagnetic compounds at room temperature, two of them silicides and none an aluminide, the main method's differed from the measured ones by a median 59%, with one sign wrong, and 5 of 14 elements' signs were wrong too. For equal times the compounds' differed by 57%, with no sign wrong. With the phonons' own scattering they differed by 39%, with no sign wrong, in the 14 that gave a value. Most of the measurements are of films or were read off figures, and three doubtful ones were left out. Other studies of three of our worst misses, which we looked for only afterwards, differ from those used by up to tenfold and lie nearer to ours, so these figures may overstate our errors up to twofold."], "members": [{"member": "Y3AlC (Pm-3m)", "note": "In r²SCAN, PBEsol, LAK, HSE06 and r²SCAN with spin–orbit coupling its Fermi surface is small, so a slight shift of its bands or slight doping could change these values greatly.", "r²SCAN": -139.0, "PBEsol": -86.2, "LAK": -141.0, "HSE06": -155.0, "r²SCAN with spin–orbit coupling": -140.0}, {"member": "Y3GaC (Pm-3m)", "note": "In r²SCAN, PBEsol, LAK, HSE06 and r²SCAN with spin–orbit coupling its Fermi surface is small, so a slight shift of its bands or slight doping could change these values greatly.", "r²SCAN": -187.0, "PBEsol": -86.2, "LAK": -166.0, "HSE06": -213.0, "r²SCAN with spin–orbit coupling": -192.0}, {"member": "Y3InC (Pm-3m)", "note": "In r²SCAN, PBEsol, LAK, HSE06 and r²SCAN with spin–orbit coupling its Fermi surface is small, so a slight shift of its bands or slight doping could change these values greatly.", "r²SCAN": -194.0, "PBEsol": -139.0, "LAK": -159.0, "HSE06": -201.0, "r²SCAN with spin–orbit coupling": -214.0}, {"member": "Y3SnC (Pm-3m)", "note": "In HSE06 the program warned of a possible lower state, with a gap or unpaired spins, though true metals can get that warning too. None was searched for.", "r²SCAN": -6.89, "PBEsol": -6.25, "LAK": -5.89, "HSE06": -7.47, "r²SCAN with spin–orbit coupling": -6.97}, {"member": "Y3TlC (Pm-3m)", "note": "In r²SCAN, PBEsol, LAK, HSE06 and r²SCAN with spin–orbit coupling its Fermi surface is small, so a slight shift of its bands or slight doping could change these values greatly. In r²SCAN with spin–orbit coupling the Hall tensor's terms change sharply with energy, which our row of energies may not resolve, so at 295 K it may be 10% off or more.", "r²SCAN": -254.0, "PBEsol": -140.0, "LAK": -219.0, "HSE06": -270.0, "r²SCAN with spin–orbit coupling": -174.0}, {"member": "Y3PbC (Pm-3m)", "note": "In HSE06 the program warned of a possible lower state, with a gap or unpaired spins, though true metals can get that warning too. None was searched for.", "r²SCAN": -7.8, "PBEsol": -7.8, "LAK": -7.73, "HSE06": -7.96, "r²SCAN with spin–orbit coupling": -6.62}], "agreement": {"margin": 0.05, "all methods": {"on_each_member's_sign": {"agree": 6, "disagree": 0}, "on_each_pair's_order": {"agree": 10, "disagree": 4, "too_close_to_tell": 1}}, "PBEsol against r²SCAN": {"on_each_member's_sign": {"agree": 6, "disagree": 0}, "on_each_pair's_order": {"agree": 14, "disagree": 0, "too_close_to_tell": 1}, "mean_difference": 53.9, "mean_absolute_difference_as_percent_of_the_mean_size": 41.0, "mean_absolute_difference_in_changes_between_members_as_percent_of_their_mean_size": 47.4}, "LAK against r²SCAN": {"on_each_member's_sign": {"agree": 6, "disagree": 0}, "on_each_pair's_order": {"agree": 14, "disagree": 1}, "mean_difference": 15.0, "mean_absolute_difference_as_percent_of_the_mean_size": 11.9, "mean_absolute_difference_in_changes_between_members_as_percent_of_their_mean_size": 16.8}, "HSE06 against r²SCAN": {"on_each_member's_sign": {"agree": 6, "disagree": 0}, "on_each_pair's_order": {"agree": 14, "disagree": 1}, "mean_difference": -11.0, "mean_absolute_difference_as_percent_of_the_mean_size": 8.3, "mean_absolute_difference_in_changes_between_members_as_percent_of_their_mean_size": 10.0}, "r²SCAN with spin–orbit coupling against r²SCAN": {"on_each_member's_sign": {"agree": 6, "disagree": 0}, "on_each_pair's_order": {"agree": 12, "disagree": 3}, "mean_difference": 9.18, "mean_absolute_difference_as_percent_of_the_mean_size": 13.6, "mean_absolute_difference_in_changes_between_members_as_percent_of_their_mean_size": 28.2}}}, {"quantity": "the mean weak-field Hall coefficient at 295 K, for equal relaxation times, in 1e-10 m³/C", "methods_and_checks": ["Plane-wave PAW DFT, on perfect crystals at zero pressure, some of which may really be disordered, or stable only at another pressure or temperature. The main method is r²SCAN. Every method takes the main one's 0 K lattice. The transport is semiclassical, and the scattering isn't calculated: all states are assumed to have equal times. The mean is a third of the Hall tensor's trace, and is negative for electrons. Our Hall coefficients missed their lab check, which was fixed beforehand for equal paths. In 15 nonmagnetic compounds at room temperature, two of them silicides and none an aluminide, the main method's differed from the measured ones by a median 59%, with one sign wrong, and 5 of 14 elements' signs were wrong too. For equal times the compounds' differed by 57%, with no sign wrong. With the phonons' own scattering they differed by 39%, with no sign wrong, in the 14 that gave a value. Most of the measurements are of films or were read off figures, and three doubtful ones were left out. Other studies of three of our worst misses, which we looked for only afterwards, differ from those used by up to tenfold and lie nearer to ours, so these figures may overstate our errors up to twofold."], "members": [{"member": "Y3AlC (Pm-3m)", "note": "In r²SCAN, PBEsol, LAK, HSE06 and r²SCAN with spin–orbit coupling its Fermi surface is small, so a slight shift of its bands or slight doping could change these values greatly.", "r²SCAN": -270.0, "PBEsol": -315.0, "LAK": -189.0, "HSE06": -201.0, "r²SCAN with spin–orbit coupling": -271.0}, {"member": "Y3GaC (Pm-3m)", "note": "In r²SCAN, PBEsol, LAK, HSE06 and r²SCAN with spin–orbit coupling its Fermi surface is small, so a slight shift of its bands or slight doping could change these values greatly.", "r²SCAN": -373.0, "PBEsol": -316.0, "LAK": -235.0, "HSE06": -259.0, "r²SCAN with spin–orbit coupling": -382.0}, {"member": "Y3InC (Pm-3m)", "note": "In r²SCAN, PBEsol, LAK, HSE06 and r²SCAN with spin–orbit coupling its Fermi surface is small, so a slight shift of its bands or slight doping could change these values greatly.", "r²SCAN": -271.0, "PBEsol": -443.0, "LAK": -186.0, "HSE06": -198.0, "r²SCAN with spin–orbit coupling": -307.0}, {"member": "Y3SnC (Pm-3m)", "note": "In HSE06 the program warned of a possible lower state, with a gap or unpaired spins, though true metals can get that warning too. None was searched for.", "r²SCAN": -6.47, "PBEsol": -6.04, "LAK": -5.75, "HSE06": -7.44, "r²SCAN with spin–orbit coupling": -6.47}, {"member": "Y3TlC (Pm-3m)", "note": "In r²SCAN, PBEsol, LAK, HSE06 and r²SCAN with spin–orbit coupling its Fermi surface is small, so a slight shift of its bands or slight doping could change these values greatly. In r²SCAN with spin–orbit coupling the Hall tensor's terms change sharply with energy, which our row of energies may not resolve, so at 295 K it may be 10% off or more.", "r²SCAN": -327.0, "PBEsol": -467.0, "LAK": -229.0, "HSE06": -231.0, "r²SCAN with spin–orbit coupling": -284.0}, {"member": "Y3PbC (Pm-3m)", "note": "In HSE06 the program warned of a possible lower state, with a gap or unpaired spins, though true metals can get that warning too. None was searched for.", "r²SCAN": -9.14, "PBEsol": -9.26, "LAK": -8.95, "HSE06": -9.64, "r²SCAN with spin–orbit coupling": -7.14}], "agreement": {"margin": 0.05, "all methods": {"on_each_member's_sign": {"agree": 6, "disagree": 0}, "on_each_pair's_order": {"agree": 11, "disagree": 4}}, "PBEsol against r²SCAN": {"on_each_member's_sign": {"agree": 6, "disagree": 0}, "on_each_pair's_order": {"agree": 13, "disagree": 2}, "mean_difference": -49.9, "mean_absolute_difference_as_percent_of_the_mean_size": 33.0, "mean_absolute_difference_in_changes_between_members_as_percent_of_their_mean_size": 57.8}, "LAK against r²SCAN": {"on_each_member's_sign": {"agree": 6, "disagree": 0}, "on_each_pair's_order": {"agree": 14, "disagree": 1}, "mean_difference": 67.2, "mean_absolute_difference_as_percent_of_the_mean_size": 32.1, "mean_absolute_difference_in_changes_between_members_as_percent_of_their_mean_size": 35.3}, "HSE06 against r²SCAN": {"on_each_member's_sign": {"agree": 6, "disagree": 0}, "on_each_pair's_order": {"agree": 14, "disagree": 1}, "mean_difference": 58.4, "mean_absolute_difference_as_percent_of_the_mean_size": 28.1, "mean_absolute_difference_in_changes_between_members_as_percent_of_their_mean_size": 31.2}, "r²SCAN with spin–orbit coupling against r²SCAN": {"on_each_member's_sign": {"agree": 6, "disagree": 0}, "on_each_pair's_order": {"agree": 14, "disagree": 1}, "mean_difference": -0.167, "mean_absolute_difference_as_percent_of_the_mean_size": 7.2, "mean_absolute_difference_in_changes_between_members_as_percent_of_their_mean_size": 15.4}}}, {"quantity": "the transverse magnetoresistance at 295 K, in 10 T and for a path of 10 nm, in %", "methods_and_checks": ["Plane-wave PAW DFT, on perfect crystals at zero pressure, some of which may really be disordered, or stable only at another pressure or temperature. The main method is r²SCAN. Every method takes the main one's 0 K lattice. The transport is semiclassical, and the scattering isn't calculated: all states are assumed to have equal paths. It's a mean over three axes at right angles, and has no lab check."], "members": [{"member": "Y3AlC (Pm-3m)", "note": "In r²SCAN, PBEsol, LAK, HSE06 and r²SCAN with spin–orbit coupling its Fermi surface is small, so a slight shift of its bands or slight doping could change these values greatly.", "r²SCAN": 6.7, "PBEsol": 6.5, "LAK": 6.1, "HSE06": 6.5, "r²SCAN with spin–orbit coupling": 6.7}, {"member": "Y3GaC (Pm-3m)", "note": "In r²SCAN, PBEsol, LAK, HSE06 and r²SCAN with spin–orbit coupling its Fermi surface is small, so a slight shift of its bands or slight doping could change these values greatly.", "r²SCAN": 8.0, "PBEsol": 7.0, "LAK": 7.4, "HSE06": 7.8, "r²SCAN with spin–orbit coupling": 7.8}, {"member": "Y3InC (Pm-3m)", "note": "In r²SCAN, PBEsol, LAK, HSE06 and r²SCAN with spin–orbit coupling its Fermi surface is small, so a slight shift of its bands or slight doping could change these values greatly.", "r²SCAN": 7.0, "PBEsol": 7.4, "LAK": 6.4, "HSE06": 6.8, "r²SCAN with spin–orbit coupling": 6.4}, {"member": "Y3SnC (Pm-3m)", "note": "In HSE06 the program warned of a possible lower state, with a gap or unpaired spins, though true metals can get that warning too. None was searched for.", "r²SCAN": 0.5, "PBEsol": 0.42, "LAK": 0.38, "HSE06": 0.5, "r²SCAN with spin–orbit coupling": 0.42}, {"member": "Y3TlC (Pm-3m)", "note": "In r²SCAN, PBEsol, LAK, HSE06 and r²SCAN with spin–orbit coupling its Fermi surface is small, so a slight shift of its bands or slight doping could change these values greatly.", "r²SCAN": 8.5, "PBEsol": 8.2, "LAK": 7.9, "HSE06": 8.2, "r²SCAN with spin–orbit coupling": 7.9}, {"member": "Y3PbC (Pm-3m)", "note": "In HSE06 the program warned of a possible lower state, with a gap or unpaired spins, though true metals can get that warning too. None was searched for.", "r²SCAN": 0.52, "PBEsol": 0.5, "LAK": 0.56, "HSE06": 0.47, "r²SCAN with spin–orbit coupling": 0.44}], "agreement": {"margin": 0.01, "all methods": {"on_each_member's_sign": {"agree": 6, "disagree": 0}, "on_each_pair's_order": {"agree": 12, "disagree": 3}}, "PBEsol against r²SCAN": {"on_each_member's_sign": {"agree": 6, "disagree": 0}, "on_each_pair's_order": {"agree": 14, "disagree": 1}, "mean_difference": -0.2, "mean_absolute_difference_as_percent_of_the_mean_size": 6.4, "mean_absolute_difference_in_changes_between_members_as_percent_of_their_mean_size": 12.7}, "LAK against r²SCAN": {"on_each_member's_sign": {"agree": 6, "disagree": 0}, "on_each_pair's_order": {"agree": 15, "disagree": 0}, "mean_difference": -0.413, "mean_absolute_difference_as_percent_of_the_mean_size": 8.2, "mean_absolute_difference_in_changes_between_members_as_percent_of_their_mean_size": 7.4}, "HSE06 against r²SCAN": {"on_each_member's_sign": {"agree": 6, "disagree": 0}, "on_each_pair's_order": {"agree": 14, "disagree": 1}, "mean_difference": -0.158, "mean_absolute_difference_as_percent_of_the_mean_size": 3.0, "mean_absolute_difference_in_changes_between_members_as_percent_of_their_mean_size": 3.1}, "r²SCAN with spin–orbit coupling against r²SCAN": {"on_each_member's_sign": {"agree": 6, "disagree": 0}, "on_each_pair's_order": {"agree": 14, "disagree": 1}, "mean_difference": -0.26, "mean_absolute_difference_as_percent_of_the_mean_size": 5.0, "mean_absolute_difference_in_changes_between_members_as_percent_of_their_mean_size": 7.5}}}]}